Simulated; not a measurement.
{"series": "Monolayers with K on the site of an anion", "what_changes": "the host", "about": "These values are gathered from the members' own records, and the series may have further members that aren't given here. A pair of members is compared in the methods that have both. The methods disagree on it if two put it in opposite orders, each by more than any stated margin, and it's otherwise too close to tell if one is within that margin. Signs are counted likewise. A percentage is null where the mean size is within the margin. Agreement between methods doesn't show that they're right.", "quantities": [{"quantity": "the neutral defect's formation energy, with every element from its own phase, in eV", "methods_and_checks": ["Plane-wave DFT, of single defects or pairs in free-standing monolayers, in cells of 72 to 252 sites at Γ, with no spin–orbit coupling. Each charge's lowest shape and spin was searched for, and charged cells are corrected to a lone defect. HSE06, r²SCAN+rVV10 and rev-vdW-DF2 are relaxed on their own lattices. The screened hybrid, whose exact exchange follows the sheet's screening, is a single point on HSE06's structure. X_Y is X on a site of Y, v a vacancy, ad an adatom and i an interstitial. The levels missed their lab check, by about 15% of the gap against 12 that were measured on substrates, and ordered those no better than chance. HSE06's type of doping was right in 24 of 26 cases. No formation energy was checked against a measurement."], "members": [{"member": "K_S in MoS₂", "HSE06": 1.0, "r²SCAN+rVV10": 0.85, "rev-vdW-DF2": 1.03}, {"member": "K_S in WS₂", "HSE06": 1.58, "r²SCAN+rVV10": 1.36, "rev-vdW-DF2": 1.46}, {"member": "K_Se in WSe₂", "HSE06": 1.66, "r²SCAN+rVV10": 1.38, "rev-vdW-DF2": 1.43}, {"member": "K_Se in MoSe₂", "HSE06": 1.19, "r²SCAN+rVV10": 0.99, "rev-vdW-DF2": 1.12}, {"member": "K_Te in MoTe₂", "HSE06": 1.06, "r²SCAN+rVV10": 0.86, "rev-vdW-DF2": 1.01}, {"member": "K_N in h-BN", "HSE06": 7.79, "r²SCAN+rVV10": 7.6, "rev-vdW-DF2": 7.25}], "agreement": {"margin": 0.1, "all methods": {"on_each_member's_sign": {"agree": 6, "disagree": 0}, "on_each_pair's_order": {"agree": 12, "disagree": 0, "too_close_to_tell": 3}}, "r²SCAN+rVV10 against HSE06": {"on_each_member's_sign": {"agree": 6, "disagree": 0}, "on_each_pair's_order": {"agree": 13, "disagree": 0, "too_close_to_tell": 2}, "mean_difference": -0.207, "mean_absolute_difference_as_percent_of_the_mean_size": 8.7, "mean_absolute_difference_in_changes_between_members_as_percent_of_their_mean_size": 2.0}, "rev-vdW-DF2 against HSE06": {"on_each_member's_sign": {"agree": 6, "disagree": 0}, "on_each_pair's_order": {"agree": 12, "disagree": 0, "too_close_to_tell": 3}, "mean_difference": -0.163, "mean_absolute_difference_as_percent_of_the_mean_size": 7.3, "mean_absolute_difference_in_changes_between_members_as_percent_of_their_mean_size": 9.5}}}, {"quantity": "the (+1/0) level, in eV above the middle of each method's own gap", "methods_and_checks": ["Plane-wave DFT, of single defects or pairs in free-standing monolayers, in cells of 72 to 252 sites at Γ, with no spin–orbit coupling. Each charge's lowest shape and spin was searched for, and charged cells are corrected to a lone defect. HSE06, r²SCAN+rVV10 and rev-vdW-DF2 are relaxed on their own lattices. The screened hybrid, whose exact exchange follows the sheet's screening, is a single point on HSE06's structure. X_Y is X on a site of Y, v a vacancy, ad an adatom and i an interstitial. The levels missed their lab check, by about 15% of the gap against 12 that were measured on substrates, and ordered those no better than chance. HSE06's type of doping was right in 24 of 26 cases. No formation energy was checked against a measurement."], "members": [{"member": "K_S in MoS₂", "note": "HSE06's gap is 2.22 eV.", "HSE06": -0.26, "screened hybrid": -0.24, "r²SCAN+rVV10": -0.24, "rev-vdW-DF2": -0.18}, {"member": "K_S in WS₂", "note": "HSE06's gap is 2.36 eV.", "HSE06": -0.16, "screened hybrid": -0.18, "r²SCAN+rVV10": -0.17, "rev-vdW-DF2": -0.16}, {"member": "K_Se in WSe₂", "note": "HSE06's gap is 2.08 eV.", "HSE06": -0.23, "screened hybrid": -0.23, "r²SCAN+rVV10": -0.22, "rev-vdW-DF2": -0.19}, {"member": "K_Se in MoSe₂", "note": "HSE06's gap is 1.98 eV.", "HSE06": -0.35, "screened hybrid": -0.31, "r²SCAN+rVV10": -0.29, "rev-vdW-DF2": -0.21}, {"member": "K_Te in MoTe₂", "note": "HSE06's gap is 1.57 eV.", "HSE06": -0.38, "screened hybrid": -0.29, "r²SCAN+rVV10": -0.28, "rev-vdW-DF2": -0.16}, {"member": "K_N in h-BN", "note": "HSE06's gap is 5.67 eV.", "HSE06": -0.41, "screened hybrid": -0.06, "r²SCAN+rVV10": -0.64, "rev-vdW-DF2": -0.66}], "agreement": {"margin": 0.1, "all methods": {"on_each_member's_sign": {"agree": 5, "disagree": 0, "too_close_to_tell": 1}, "on_each_pair's_order": {"agree": 0, "disagree": 5, "too_close_to_tell": 10}}, "screened hybrid against HSE06": {"on_each_member's_sign": {"agree": 5, "disagree": 0, "too_close_to_tell": 1}, "on_each_pair's_order": {"agree": 2, "disagree": 3, "too_close_to_tell": 10}, "mean_difference": 0.08, "mean_absolute_difference_as_percent_of_the_mean_size": 29.1, "mean_absolute_difference_in_changes_between_members_as_percent_of_their_mean_size": 119.6}, "r²SCAN+rVV10 against HSE06": {"on_each_member's_sign": {"agree": 6, "disagree": 0}, "on_each_pair's_order": {"agree": 5, "disagree": 0, "too_close_to_tell": 10}, "mean_difference": -0.00833, "mean_absolute_difference_as_percent_of_the_mean_size": 24.0, "mean_absolute_difference_in_changes_between_members_as_percent_of_their_mean_size": 104.5}, "rev-vdW-DF2 against HSE06": {"on_each_member's_sign": {"agree": 6, "disagree": 0}, "on_each_pair's_order": {"agree": 3, "disagree": 0, "too_close_to_tell": 12}, "mean_difference": 0.0383, "mean_absolute_difference_as_percent_of_the_mean_size": 40.8, "mean_absolute_difference_in_changes_between_members_as_percent_of_their_mean_size": 157.0}}}, {"quantity": "the (0/-1) level, in eV above the middle of each method's own gap", "methods_and_checks": ["Plane-wave DFT, of single defects or pairs in free-standing monolayers, in cells of 72 to 252 sites at Γ, with no spin–orbit coupling. Each charge's lowest shape and spin was searched for, and charged cells are corrected to a lone defect. HSE06, r²SCAN+rVV10 and rev-vdW-DF2 are relaxed on their own lattices. The screened hybrid, whose exact exchange follows the sheet's screening, is a single point on HSE06's structure. X_Y is X on a site of Y, v a vacancy, ad an adatom and i an interstitial. The levels missed their lab check, by about 15% of the gap against 12 that were measured on substrates, and ordered those no better than chance. HSE06's type of doping was right in 24 of 26 cases. No formation energy was checked against a measurement."], "members": [{"member": "K_S in MoS₂", "note": "HSE06's gap is 2.22 eV.", "HSE06": 0.78, "screened hybrid": 0.83, "r²SCAN+rVV10": 0.8, "rev-vdW-DF2": 0.86}, {"member": "K_S in WS₂", "note": "HSE06's gap is 2.36 eV.", "HSE06": 0.99, "screened hybrid": 1.0, "r²SCAN+rVV10": 0.99, "rev-vdW-DF2": 0.99}, {"member": "K_Se in WSe₂", "note": "HSE06's gap is 2.08 eV. At the charge -1, r²SCAN+rVV10 has another shape or spin than HSE06, and rev-vdW-DF2 starts from that.", "HSE06": 0.82, "screened hybrid": 0.84, "r²SCAN+rVV10": 0.83, "rev-vdW-DF2": 0.72}, {"member": "K_Se in MoSe₂", "note": "HSE06's gap is 1.98 eV.", "HSE06": 0.59, "screened hybrid": 0.65, "r²SCAN+rVV10": 0.65, "rev-vdW-DF2": 0.71}, {"member": "K_Te in MoTe₂", "note": "HSE06's gap is 1.57 eV.", "HSE06": 0.39, "screened hybrid": 0.46, "r²SCAN+rVV10": 0.46, "rev-vdW-DF2": 0.56}, {"member": "K_N in h-BN", "note": "HSE06's gap is 5.67 eV. In HSE06, the screened hybrid, r²SCAN+rVV10, rev-vdW-DF2 and r²SCAN+rVV10 with spin–orbit coupling electrons reach far into the cell's vacuum, so that state may not be bound. At the charge -1, r²SCAN+rVV10 has another shape or spin than HSE06, and rev-vdW-DF2 starts from that.", "HSE06": 2.51, "screened hybrid": 2.8, "r²SCAN+rVV10": 2.21, "rev-vdW-DF2": 2.21}], "agreement": {"margin": 0.1, "all methods": {"on_each_member's_sign": {"agree": 6, "disagree": 0}, "on_each_pair's_order": {"agree": 13, "disagree": 0, "too_close_to_tell": 2}}, "screened hybrid against HSE06": {"on_each_member's_sign": {"agree": 6, "disagree": 0}, "on_each_pair's_order": {"agree": 14, "disagree": 0, "too_close_to_tell": 1}, "mean_difference": 0.0833, "mean_absolute_difference_as_percent_of_the_mean_size": 8.2, "mean_absolute_difference_in_changes_between_members_as_percent_of_their_mean_size": 13.2}, "r²SCAN+rVV10 against HSE06": {"on_each_member's_sign": {"agree": 6, "disagree": 0}, "on_each_pair's_order": {"agree": 14, "disagree": 0, "too_close_to_tell": 1}, "mean_difference": -0.0233, "mean_absolute_difference_as_percent_of_the_mean_size": 7.6, "mean_absolute_difference_in_changes_between_members_as_percent_of_their_mean_size": 17.2}, "rev-vdW-DF2 against HSE06": {"on_each_member's_sign": {"agree": 6, "disagree": 0}, "on_each_pair's_order": {"agree": 13, "disagree": 0, "too_close_to_tell": 2}, "mean_difference": -0.005, "mean_absolute_difference_as_percent_of_the_mean_size": 12.7, "mean_absolute_difference_in_changes_between_members_as_percent_of_their_mean_size": 26.1}}}]}